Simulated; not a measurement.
{"material": "La₀.₅Y₀.₅ScO₃/SrZrO₃ on SrZrO₃(001)", "family": "junctions of perovskite oxides", "design": {"substrate": "SrZrO3", "face": "001", "first": "La0.5Y0.5ScO3", "second": "SrZrO3"}, "junction": "La₀.₅Y₀.₅ScO₃/SrZrO₃ on SrZrO₃(001)", "structure": "perovskite", "substrate": "SrZrO₃", "face": "(001)", "method": {"program": "dft", "version": "0.2.0 for most permittivities and relaxations of superlattices", "settings": "PAW at 520 eV. Each layer is relaxed in r²SCAN as a strained bulk crystal. Its band edges are those of a dielectric-dependent hybrid, which is PBE0 with its share of exact exchange set once to the inverse of the layer's electronic permittivity in r²SCAN. r²SCAN adds the shifts from a finer k-mesh and from spin–orbit coupling. The potentials at the atoms of an r²SCAN superlattice line up the two layers, whose middles are held while the interfaces relax, and the barriers are the mean of its two interfaces'."}, "check_against_measurements": {"summary": "The barrier for holes was compared with five measured junctions (Schafranek et al., 2011; Treske et al., 2015; Baniecki et al., 2017; Kim et al., 2019; Hoffmann et al., 2026), which are too few for a verdict. Two of the five are photoemission values that their authors think 0.3 and 0.4 eV too small, and two more junctions were left out since laboratories disagree. Its mean error was 0.58 eV in a value, more than the measured values' mean size of 0.34 eV, and 0.43 eV in a change between two junctions, which beats predicting no change (0.73 eV) only through one of the five. Two barriers calculated as 1.1 eV were measured as 0.16 and 0.30 eV, and one calculated as −0.54 eV as 0.15 eV. HSE06, which hadn't been chosen beforehand, did better on the same five, with 0.37 eV in a value and 0.16 eV in a change. The barrier for electrons did worse than predicting no change, with a mean error of 1.2 eV on six junctions, whose values were derived from valence offsets and gaps, or from tunnelling fits that their authors call underestimates (Kim et al., 2017 and 2019; Cho et al., 2021). Alloys and the gaps are unchecked.", "properties": {"barrier for holes": {"bar": "missed, with too few cases, an error in a change of 0.43 eV, against a bar of 0.35 and 0.73 for predicting no change, and an error in a value of 0.58 eV, against a bar of 0.17", "least_change_taken_as_resolved": "0.75 eV"}}, "failed": {"barrier for electrons": "an error in a change of 0.83 eV, against a bar of 0.13 and 0.27 for predicting no change"}}, "warnings": "An alloy is one small ordered cell, the interfaces are undoped, and the atoms don't vibrate. Whether a layer could be grown, or would relax its strain, separate or take another structure, is untested. Each bulk layer keeps a centre of inversion, so a ferroelectric is calculated unpolarised. The superlattice's free planes can polarise. In five junctions with a titanate, barring their moves in the plane changed the r²SCAN line-up by up to 0.05 eV. Relaxed in the DFT code's r²SCAN, eleven alloys' lattice constants lay from 0.1% below to 0.8% above the interpolated ones, so an alloy's strains can be out by that much. Two B cations in equal amounts are in rock-salt order, whose gap may be far from a random alloy's. The layers share an AO plane at one interface and a BO₂ plane at the other, and the barriers are the mean of the two. Those planes leave no charge even where the cations' valences differ, so any electron gas is left out.", "definitions": "The barrier for electrons is the second layer's conduction edge less the first's, and that for holes is the first's valence edge less the second's. Of the four methods, the last is the result, and the only one that the check against measurements speaks of. The substrate only sets the lattice in the plane. Strain is positive under tension, against a lattice that in an alloy is interpolated linearly between calculated ones.", "barriers_from_the_first_layer_into_the_second_eV": {"r²SCAN": {"electrons": -0.475, "holes": 0.462}, "HSE06": {"electrons": -0.77, "holes": 0.502}, "dielectric-dependent hybrid": {"electrons": -0.697, "holes": 0.592}, "that hybrid with spin–orbit coupling": {"electrons": -0.707, "holes": 0.596}}, "calculated_alignment": "staggered (type II)", "layers": [{"material": "La₀.₅Y₀.₅ScO₃", "is_an_ordered_model_of_an_alloy": true, "strains_along_the_cell_vectors_in_the_plane_percent": [2.81, 2.81], "principal_strains_in_the_plane_percent": [2.81, 2.81], "strain_along_the_growth_percent": -1.95, "mean_bonds_A": {"Sc–O": 2.131}, "mean_B_O_B_angles_degrees": {"in the plane": 145.5, "across the plane": 139.6}, "electronic_permittivity_r2scan": 4.5, "share_of_exact_exchange": 0.222, "orbitals_of_the_edges_r2scan": {"valence": {"O 2p": 0.983, "La 5d": 0.006}, "conduction": {"O 2p": 0.036, "Sc 3d": 0.694, "La 5d": 0.091, "La 4f": 0.146, "Y 4d": 0.032}}, "gap_eV": {"r²SCAN": 4.296, "HSE06": 5.57, "dielectric-dependent hybrid": 6.037, "that hybrid with spin–orbit coupling": 6.036}, "structure_before_relaxing_A": {"symbols": ["O", "O", "O", "O", "O", "O", "O", "O", "O", "O", "O", "O", "Sc", "Sc", "Sc", "Sc", "La", "Y", "La", "Y"], "cell": [[5.812, 0.0, 0.0], [0.0, 5.812, 0.0], [0.0, 0.0, 7.86304]], "positions": [[1.3077, 1.5983, -0.196565], [4.2137, 1.3077, 0.196565], [1.5983, 4.5043, -0.196565], [4.5043, 4.2137, 0.196565], [0.290616, 0.0, 1.96576], [2.615384, 2.906, 1.96576], [1.3077, 1.5983, 4.128085], [4.2137, 1.3077, 3.734955], [1.5983, 4.5043, 4.128085], [4.5043, 4.2137, 3.734955], [-0.290616, 0.0, 5.89728], [3.196616, 2.906, 5.89728], [0.0, 0.0, 0.0], [2.906, 2.906, 0.0], [0.0, 0.0, 3.93152], [2.906, 2.906, 3.93152], [2.906, 0.0, 1.96576], [0.0, 2.906, 1.96576], [2.906, 0.0, 5.89728], [0.0, 2.906, 5.89728]]}, "structure_after_relaxing_A": {"symbols": ["O", "O", "O", "O", "O", "O", "O", "O", "O", "O", "O", "O", "Sc", "Sc", "Sc", "Sc", "La", "Y", "La", "Y"], "cell": [[5.812, 0.0, 0.0], [0.0, 5.812, 0.0], [0.0, 0.0, 7.838811]], "positions": [[1.115209, 1.806147, 7.35505], [4.05816, 1.143529, 0.398618], [1.75384, 4.668471, 7.440193], [4.696791, 4.005853, 0.483761], [0.587733, 0.361722, 1.959703], [2.177709, 3.097176, 1.959703], [1.115209, 1.806147, 4.403166], [4.05816, 1.143529, 3.520787], [1.75384, 4.668471, 4.318024], [4.696791, 4.005853, 3.435645], [5.224267, -0.361722, 5.879108], [3.634291, 2.714824, 5.879108], [0.0, -0.0, 0.0], [2.906, 2.906, 0.0], [0.0, -0.0, 3.919405], [2.906, 2.906, 3.919405], [2.936693, -0.279686, 1.959703], [-0.042461, 2.610664, 1.959703], [2.875307, 0.279686, 5.879108], [0.042461, 3.201336, 5.879108]]}}, {"material": "SrZrO₃", "is_an_ordered_model_of_an_alloy": false, "strains_along_the_cell_vectors_in_the_plane_percent": [0.0, 0.0], "principal_strains_in_the_plane_percent": [0.0, 0.0], "strain_along_the_growth_percent": -0.1, "mean_bonds_A": {"Zr–O": 2.1}, "mean_B_O_B_angles_degrees": {"in the plane": 156.2, "across the plane": 155.5}, "electronic_permittivity_r2scan": 4.25, "share_of_exact_exchange": 0.236, "orbitals_of_the_edges_r2scan": {"valence": {"O 2p": 0.979, "Sr 5s": 0.009}, "conduction": {"O 2p": 0.024, "Zr 4d": 0.976}}, "gap_eV": {"r²SCAN": 4.283, "HSE06": 5.302, "dielectric-dependent hybrid": 5.932, "that hybrid with spin–orbit coupling": 5.925}, "structure_before_relaxing_A": {"symbols": ["O", "O", "O", "O", "O", "O", "O", "O", "O", "O", "O", "O", "Zr", "Zr", "Zr", "Zr", "Sr", "Sr", "Sr", "Sr"], "cell": [[5.812, 0.0, 0.0], [0.0, 5.812, 0.0], [0.0, 0.0, 8.22]], "positions": [[1.3077, 1.5983, -0.205485], [4.2137, 1.3077, 0.205485], [1.5983, 4.5043, -0.205485], [4.5043, 4.2137, 0.205485], [0.290621, 0.0, 2.055], [2.615379, 2.906, 2.055], [1.3077, 1.5983, 4.315485], [4.2137, 1.3077, 3.904515], [1.5983, 4.5043, 4.315485], [4.5043, 4.2137, 3.904515], [-0.290621, 0.0, 6.165], [3.196621, 2.906, 6.165], [0.0, 0.0, 0.0], [2.906, 2.906, 0.0], [0.0, 0.0, 4.11], [2.906, 2.906, 4.11], [2.906, 0.0, 2.055], [0.0, 2.906, 2.055], [2.906, 0.0, 6.165], [0.0, 2.906, 6.165]]}, "structure_after_relaxing_A": {"symbols": ["O", "O", "O", "O", "O", "O", "O", "O", "O", "O", "O", "O", "Zr", "Zr", "Zr", "Zr", "Sr", "Sr", "Sr", "Sr"], "cell": [[5.812, 0.0, 0.0], [0.0, 5.812, 0.0], [0.0, 0.0, 8.211578]], "positions": [[1.249176, 1.657868, 7.889033], [4.155176, 1.248132, 0.322545], [1.656824, 4.563868, 7.889033], [4.562824, 4.154132, 0.322545], [0.433001, 0.10454, 2.052894], [2.472999, 3.01054, 2.052894], [1.249176, 1.657868, 4.428333], [4.155176, 1.248132, 3.783244], [1.656824, 4.563868, 4.428333], [4.562824, 4.154132, 3.783244], [5.378999, -0.10454, 6.158683], [3.339001, 2.80146, 6.158683], [0.0, 0.0, 0.0], [2.906, 2.906, 0.0], [0.0, 0.0, 4.105789], [2.906, 2.906, 4.105789], [2.941757, -0.168638, 2.052894], [-0.035757, 2.737362, 2.052894], [2.870243, 0.168638, 6.158683], [0.035757, 3.074638, 6.158683]]}}], "superlattice": {"thicknesses_A": {"La₀.₅Y₀.₅ScO₃": 21.6, "SrZrO₃": 26.7}, "atoms_held": [1, 3, 6, 8, 11, 14, 17, 20, 23, 26, 29, 31, 34, 36, 39, 42, 45, 48, 51, 53, 56, 59, 63, 66, 70, 73, 76, 79, 82, 85, 89, 92, 95, 98, 102, 105, 108, 111, 115, 118], "structure_before_relaxing_A": {"symbols": ["O", "O", "O", "O", "O", "O", "O", "O", "O", "O", "O", "O", "O", "O", "O", "O", "O", "O", "O", "O", "O", "O", "O", "O", "O", "O", "O", "O", "O", "O", "O", "O", "O", "Sc", "Sc", "Sc", "Sc", "Sc", "Sc", "Sc", "Sc", "Sc", "Sc", "Sc", "La", "La", "La", "Y", "Y", "Y", "La", "La", "Y", "Y", "Y", "O", "O", "O", "O", "O", "O", "O", "O", "O", "O", "O", "O", "O", "O", "O", "O", "O", "O", "O", "O", "O", "O", "O", "O", "O", "O", "O", "O", "O", "O", "O", "O", "O", "O", "O", "O", "O", "O", "O", "Zr", "Zr", "Zr", "Zr", "Zr", "Zr", "Zr", "Zr", "Zr", "Zr", "Zr", "Zr", "Zr", "Sr", "Sr", "Sr", "Sr", "Sr", "Sr", "Sr", "Sr", "Sr", "Sr", "Sr", "Sr", "Sr"], "cell": [[5.812, 0.0, 0.0], [0.0, 5.812, 0.0], [0.0, 0.0, 48.244359]], "positions": [[1.115209, 1.806147, 47.760598], [1.115209, 1.806147, 7.35505], [1.115209, 1.806147, 15.193861], [4.05816, 1.143529, 8.237429], [4.05816, 1.143529, 16.07624], [1.75384, 4.668471, 47.845741], [1.75384, 4.668471, 7.440193], [1.75384, 4.668471, 15.279004], [4.696791, 4.005853, 8.322572], [4.696791, 4.005853, 16.161383], [0.587733, 0.361722, 1.959703], [0.587733, 0.361722, 9.798514], [0.587733, 0.361722, 17.637325], [2.177709, 3.097176, 1.959703], [2.177709, 3.097176, 9.798514], [2.177709, 3.097176, 17.637325], [1.115209, 1.806147, 4.403166], [1.115209, 1.806147, 12.241977], [1.115209, 1.806147, 20.080788], [4.05816, 1.143529, 3.520787], [4.05816, 1.143529, 11.359598], [4.05816, 1.143529, 19.198409], [1.75384, 4.668471, 4.318024], [1.75384, 4.668471, 12.156835], [1.75384, 4.668471, 19.995646], [4.696791, 4.005853, 3.435645], [4.696791, 4.005853, 11.274456], [4.696791, 4.005853, 19.113267], [5.224267, 5.450278, 5.879108], [5.224267, 5.450278, 13.717919], [3.634291, 2.714824, 5.879108], [3.634291, 2.714824, 13.717919], [3.634291, 2.714824, 21.55673], [0.0, 0.0, 0.0], [0.0, 0.0, 7.838811], [0.0, 0.0, 15.677622], [2.906, 2.906, 7.838811], [2.906, 2.906, 15.677622], [0.0, 0.0, 3.919405], [0.0, 0.0, 11.758216], [0.0, 0.0, 19.597027], [2.906, 2.906, 3.919405], [2.906, 2.906, 11.758216], [2.906, 2.906, 19.597027], [2.936693, 5.532314, 1.959703], [2.936693, 5.532314, 9.798514], [2.936693, 5.532314, 17.637325], [5.769539, 2.610664, 1.959703], [5.769539, 2.610664, 9.798514], [5.769539, 2.610664, 17.637325], [2.875307, 0.279686, 5.879108], [2.875307, 0.279686, 13.717919], [0.042461, 3.201336, 5.879108], [0.042461, 3.201336, 13.717919], [0.042461, 3.201336, 21.55673], [1.249176, 1.657868, 23.28708], [1.249176, 1.657868, 31.498658], [1.249176, 1.657868, 39.710236], [4.155176, 1.248132, 23.93217], [4.155176, 1.248132, 32.143748], [4.155176, 1.248132, 40.355326], [4.155176, 1.248132, 0.322545], [1.656824, 4.563868, 23.28708], [1.656824, 4.563868, 31.498658], [1.656824, 4.563868, 39.710236], [4.562824, 4.154132, 23.93217], [4.562824, 4.154132, 32.143748], [4.562824, 4.154132, 40.355326], [4.562824, 4.154132, 0.322545], [0.433001, 0.10454, 25.662519], [0.433001, 0.10454, 33.874097], [0.433001, 0.10454, 42.085675], [2.472999, 3.01054, 25.662519], [2.472999, 3.01054, 33.874097], [2.472999, 3.01054, 42.085675], [1.249176, 1.657868, 28.037958], [1.249176, 1.657868, 36.249536], [1.249176, 1.657868, 44.461114], [4.155176, 1.248132, 27.392869], [4.155176, 1.248132, 35.604447], [4.155176, 1.248132, 43.816025], [1.656824, 4.563868, 28.037958], [1.656824, 4.563868, 36.249536], [1.656824, 4.563868, 44.461114], [4.562824, 4.154132, 27.392869], [4.562824, 4.154132, 35.604447], [4.562824, 4.154132, 43.816025], [5.378999, 5.70746, 21.55673], [5.378999, 5.70746, 29.768308], [5.378999, 5.70746, 37.979886], [5.378999, 5.70746, 46.191464], [3.339001, 2.80146, 29.768308], [3.339001, 2.80146, 37.979886], [3.339001, 2.80146, 46.191464], [0.0, 0.0, 23.609625], [0.0, 0.0, 31.821203], [0.0, 0.0, 40.032781], [2.906, 2.906, 23.609625], [2.906, 2.906, 31.821203], [2.906, 2.906, 40.032781], [2.906, 2.906, 0.0], [0.0, 0.0, 27.715414], [0.0, 0.0, 35.926992], [0.0, 0.0, 44.13857], [2.906, 2.906, 27.715414], [2.906, 2.906, 35.926992], [2.906, 2.906, 44.13857], [2.941757, 5.643362, 25.662519], [2.941757, 5.643362, 33.874097], [2.941757, 5.643362, 42.085675], [5.776243, 2.737362, 25.662519], [5.776243, 2.737362, 33.874097], [5.776243, 2.737362, 42.085675], [2.870243, 0.168638, 21.55673], [2.870243, 0.168638, 29.768308], [2.870243, 0.168638, 37.979886], [2.870243, 0.168638, 46.191464], [0.035757, 3.074638, 29.768308], [0.035757, 3.074638, 37.979886], [0.035757, 3.074638, 46.191464]]}, "structure_after_relaxing_A": {"symbols": ["O", "O", "O", "O", "O", "O", "O", "O", "O", "O", "O", "O", "O", "O", "O", "O", "O", "O", "O", "O", "O", "O", "O", "O", "O", "O", "O", "O", "O", "O", "O", "O", "O", "Sc", "Sc", "Sc", "Sc", "Sc", "Sc", "Sc", "Sc", "Sc", "Sc", "Sc", "La", "La", "La", "Y", "Y", "Y", "La", "La", "Y", "Y", "Y", "O", "O", "O", "O", "O", "O", "O", "O", "O", "O", "O", "O", "O", "O", "O", "O", "O", "O", "O", "O", "O", "O", "O", "O", "O", "O", "O", "O", "O", "O", "O", "O", "O", "O", "O", "O", "O", "O", "O", "Zr", "Zr", "Zr", "Zr", "Zr", "Zr", "Zr", "Zr", "Zr", "Zr", "Zr", "Zr", "Zr", "Sr", "Sr", "Sr", "Sr", "Sr", "Sr", "Sr", "Sr", "Sr", "Sr", "Sr", "Sr", "Sr"], "cell": [[5.812, 0.0, 0.0], [0.0, 5.812, 0.0], [0.0, 0.0, 48.244359]], "positions": [[1.222795, 1.732577, 47.897562], [1.115209, 1.806147, 7.35505], [1.112918, 1.802955, 15.190585], [4.05816, 1.143529, 8.237429], [4.044884, 1.130013, 16.073562], [1.796603, 4.673479, 47.937385], [1.75384, 4.668471, 7.440193], [1.749145, 4.664456, 15.280291], [4.696791, 4.005853, 8.322572], [4.688897, 4.008218, 16.197283], [0.587348, 0.337404, 1.971366], [0.587733, 0.361722, 9.798514], [0.592022, 0.362472, 17.644174], [2.183905, 3.085507, 1.966264], [2.177709, 3.097176, 9.798514], [2.185278, 3.093489, 17.646788], [1.119613, 1.809743, 4.40375], [1.115209, 1.806147, 12.241977], [1.087582, 1.813844, 20.053872], [4.076872, 1.166323, 3.507177], [4.05816, 1.143529, 11.359598], [4.075447, 1.17427, 19.179471], [1.767805, 4.679286, 4.31225], [1.75384, 4.668471, 12.156835], [1.654769, 4.581524, 20.0127], [4.6921, 4.009746, 3.428487], [4.696791, 4.005853, 11.274456], [4.690498, 4.00703, 19.189006], [5.223446, 5.446302, 5.878692], [5.224267, 5.450278, 13.717919], [3.635873, 2.714477, 5.880213], [3.634291, 2.714824, 13.717919], [3.619339, 2.791295, 21.615029], [0.043076, -0.010083, -0.038708], [0.0, 0.0, 7.838811], [-0.001283, 0.002733, 15.684615], [2.906, 2.906, 7.838811], [2.901114, 2.903256, 15.687045], [0.004042, -0.009954, 3.914715], [0.0, 0.0, 11.758216], [0.003736, 0.02498, 19.608298], [2.908177, 2.923442, 3.928696], [2.906, 2.906, 11.758216], [2.885021, 2.889662, 19.614924], [2.933876, 5.579276, 1.946275], [2.936693, 5.532314, 9.798514], [2.938222, 5.533412, 17.653258], [5.732828, 2.575243, 1.961236], [5.769539, 2.610664, 9.798514], [5.76455, 2.615139, 17.677412], [2.875952, 0.283849, 5.881749], [2.875307, 0.279686, 13.717919], [0.041646, 3.196944, 5.885271], [0.042461, 3.201336, 13.717919], [0.064201, 3.259951, 21.427456], [1.114226, 1.779545, 23.106665], [1.249176, 1.657868, 31.498658], [1.247135, 1.658651, 39.707199], [4.07201, 1.227548, 23.951155], [4.155176, 1.248132, 32.143748], [4.14961, 1.246905, 40.351001], [4.175622, 1.28144, 0.456232], [1.580396, 4.544842, 23.202072], [1.656824, 4.563868, 31.498658], [1.656548, 4.565367, 39.709762], [4.503112, 4.196292, 24.001476], [4.562824, 4.154132, 32.143748], [4.561667, 4.151495, 40.351862], [4.643888, 4.069675, 0.476045], [0.448538, 0.147121, 25.629949], [0.433001, 0.10454, 33.874097], [0.424929, 0.10892, 42.085973], [2.448245, 2.997588, 25.639535], [2.472999, 3.01054, 33.874097], [2.467063, 3.008503, 42.080796], [1.252228, 1.662934, 28.038633], [1.249176, 1.657868, 36.249536], [1.244125, 1.664787, 44.459629], [4.163709, 1.266456, 27.38498], [4.155176, 1.248132, 35.604447], [4.144702, 1.252036, 43.815735], [1.655037, 4.573293, 28.01261], [1.656824, 4.563868, 36.249536], [1.651594, 4.565071, 44.451143], [4.551545, 4.175653, 27.372613], [4.562824, 4.154132, 35.604447], [4.550237, 4.159784, 43.802617], [5.287504, 5.49848, 21.605232], [5.385259, 5.711359, 29.756756], [5.378999, 5.70746, 37.979886], [5.364404, 5.681228, 46.190918], [3.333079, 2.812335, 29.758747], [3.339001, 2.80146, 37.979886], [3.353132, 2.803024, 46.187802], [-0.046131, 0.049204, 23.578143], [0.0, 0.0, 31.821203], [-0.001747, 0.000296, 40.040183], [2.910463, 2.936788, 23.574074], [2.906, 2.906, 31.821203], [2.904107, 2.906513, 40.028733], [2.874675, 2.903841, -0.041238], [0.002421, 0.012254, 27.699249], [0.0, 0.0, 35.926992], [-0.013821, 0.005951, 44.160764], [2.899463, 2.907828, 27.69875], [2.906, 2.906, 35.926992], [2.899032, 2.914724, 44.121794], [2.943768, 5.636812, 25.687292], [2.941757, 5.643362, 33.874097], [2.933017, 5.648709, 42.080903], [5.761834, 2.765617, 25.643287], [5.776243, 2.737362, 33.874097], [5.772183, 2.738163, 42.085941], [2.857682, 0.232967, 21.549805], [2.870062, 0.16736, 29.765448], [2.870243, 0.168638, 37.979886], [2.869322, 0.187661, 46.142582], [0.033126, 3.07648, 29.765793], [0.035757, 3.074638, 37.979886], [0.028183, 3.095945, 46.186463]]}}, "run_times": ["r²SCAN relaxation of a strained layer in the DFT code, 4 runs (20 atoms): 45 to 121 s each on 16 vCPUs (AMD EPYC, Intel Xeon).", "r²SCAN bands and permittivity of a strained layer in the DFT code, 2 runs (20 atoms): 98 to 171 s each on 16 vCPUs (Intel Xeon).", "r²SCAN, HSE06, dielectric-dependent hybrid and spin–orbit levels of a strained layer in the DFT code, 2 runs (20 atoms): 235 to 303 s each on 16 vCPUs (Intel Xeon).", "r²SCAN relaxation of the superlattice (120 atoms): 295 s on 16 vCPUs (Intel Xeon)."]}